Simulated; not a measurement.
{"formula": "CuSn(SO4)2", "space_group": "P-1", "property": "band gap", "method": {"name": "HSE06, without phonons or spin–orbit coupling, but for the values that name the coupling", "program": "dft", "known_error": "In our tests on nine magnetic oxides of copper, HSE06's gap was always wider than the measured one, by 1.4 eV on average."}, "notes": ["Whether the gap is direct is judged in the zone of the magnetic cell, which is twice as large as the crystal's primitive cell and folds its bands.", "Excitations within a partly filled d shell can absorb light far below this gap.", "That is with the moments along c, and is only an estimate, since a magnet's band edges may be other states in the two methods.", "The remaining notes are on the crystal's structure and ground state.", "r²SCAN binds monovalent Cu in oxides too weakly against divalent Cu and the metal, by about 0.1 eV for each Cu atom in our test against measurement. So it makes Cu₂O unstable against CuO and Cu, though the real one is stable.", "r²SCAN can choose the wrong magnetic order, or give one to a crystal that really has none."], "structure": {"cell": {"a": 4.687, "b": 4.789, "c": 7.61, "alpha": 76.24, "beta": 72.5, "gamma": 61.76}, "sites": [["Cu", "1a", 0, 0, 0], ["Sn", "1h", 0.5, 0.5, 0.5], ["S", "2i", 0.2755, 0.2395, 0.2388], ["O", "2i", 0.0032, 0.2531, 0.17], ["O", "2i", 0.1943, 0.1701, 0.4449], ["O", "2i", 0.2932, 0.547, 0.1933], ["O", "2i", 0.4022, 0.0256, 0.8325]], "relaxed_in": "r²SCAN", "starting_structure": "a calculated one from the Alexandria database"}, "values": {"band_gap_eV": 3.89, "gap_type": "indirect", "least_direct_gap_eV": 3.96, "band_gap_with_spin_orbit_eV": 3.88, "sizes_of_the_largest_moments_within_atomic_spheres_μB": {"Cu": 0.81}}, "ground_state": {"method": "r²SCAN", "program": "dft", "energy_above_hull_meV_per_atom": 81, "band_gap_eV": 1.29, "band_gap_with_spin_orbit_eV": 1.28, "magnetic_order": "antiferromagnetic"}, "notes_on_the_results": {"notes": ["The gap with spin–orbit coupling is HSE06's, less the 0.01 eV that the coupling takes from the gap in r²SCAN on this structure.", "The remaining notes are on the crystal's structure and ground state.", "The crystal's relaxation began in space group R-3 with 12 atoms in the primitive cell, and didn't keep that symmetry."]}, "run_times": {"this_property": ["HSE06 single point with band energies (24 atoms, 30 k-points, bands at 6 k-points, spin-polarised): 32 s on 16 vCPUs (AMD EPYC)."]}}